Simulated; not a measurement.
{"formula": "SrCa2PbS4", "space_group": "Imma", "property": "refractive index and optical absorption", "method": {"name": "r²SCAN+rVV10 by independent particles, moved to HSE06's gap, without excitons, local fields, phonons or spin–orbit coupling", "program": "dft", "known_error": "In our tests on 54 crystals with direct gaps over 1.2 eV, it missed the refractive index measured below the gap by 3% on average, while Abbe numbers were about a quarter too high, and absorption near the edge was often only half the measured."}, "notes": ["If p, d or f levels of Pb form a band edge, spin–orbit coupling mixes them, which can brighten a weak or forbidden transition, though not one that parity forbids, and can shrink the spread between polarisations.", "The onsets share the error of HSE06's gap. In our tests on 56 compounds of Tl, Pb or Bi, HSE06 without spin–orbit coupling missed the measured gap by 0.5 eV on average, and was usually too wide.", "Coordinates of k are in the reciprocal axes of the conventional cell.", "The remaining notes are on the crystal's structure and ground state.", "The gap in r²SCAN+rVV10 is typically 20 to 30% too narrow, by our tests.", "With spin–orbit coupling a gap in r²SCAN+rVV10 is usually too narrow, so it needn't be nearer the real one than the gap without."], "caution": "Some of these results are doubtful; see the notes after them.", "values": {"refractive_index_at_long_wavelengths": 2.39, "electronic_permittivity": 5.72, "refractive_index_at_589_nm": 2.53, "refractive_index_at_589_nm_by_polarisation": {"along a": 2.53, "along b": 2.54, "along c": 2.53}, "birefringence_at_long_wavelengths": 0.011, "birefringence_at_589_nm": 0.015, "abbe_number": 13, "onset_of_direct_absorption_at_1_per_μm_eV": 3.41, "onset_above_band_gap_eV": 0.23, "onset_of_direct_absorption_at_10_per_μm_eV": 4.02, "direct_absorption_at_589_nm_per_μm": 0, "efficiency_of_an_ideal_solar_cell_0.5_μm_thick_by_direct_absorption_percent": 1.7}, "structure": {"cell": {"a": 8.236, "b": 8.27, "c": 11.67}, "sites": [["Sr", "4a", 0, 0, 0], ["Ca", "4b", 0, 0, 0.5], ["Ca", "4c", 0.25, 0.25, 0.25], ["Pb", "4d", 0.25, 0.25, 0.75], ["S", "8h", 0, 0.0108, 0.2548], ["S", "8i", 0.2407, 0.25, 0.4948]], "relaxed_in": "r²SCAN+rVV10", "starting_structure": "a calculated one from the Alexandria database"}, "ground_state": {"method": "r²SCAN+rVV10", "program": "dft", "energy_above_hull_meV_per_atom": 21, "magnetic_order": "none"}, "notes_on_the_results": {"notes": ["Every transition is moved up by 0.37 eV, which makes the least direct gap 3.28 eV, as in HSE06. The band gap in HSE06 is 3.19 eV, and without phonons nothing is absorbed between the two.", "The transition across r²SCAN+rVV10's least direct gap, at the zone-boundary point k = (0, 0.5, 0.5), is weak: its Kane energy 2|p|²/m is 0.82 eV, as a mean over polarisations (0.00 along a, 2.1 along b and 0.34 along c). The first transition at that point whose mean Kane energy is 1 eV or more lies 0.87 eV higher.", "Some polarisation reaches 1 per μm at 3.31 eV, and at 3.68 eV all of them do, a spread of 0.37 eV. By axis, it is first reached at 3.61 eV along a, 3.31 eV along b and 3.68 eV along c.", "Up to 10 eV, the mean ε₂, smoothed by 0.1 eV, has a peak of 13 at 5.3 eV.", "Sunlight (AM1.5G) offers 1.1 mA/cm² above the band gap of 3.19 eV, of which a film 500 nm thick on a mirror, with no reflection at its front, absorbs 0.6 by direct transitions. With only the radiative loss of a perfect absorber with that gap, a film's efficiency would be 1.7%.", "Spin–orbit coupling, which is left out, narrows the least direct gap by 0.39 eV, and may move the onsets by as much. A solar cell's efficiency could be far from this one."]}, "run_times": {"this_property": ["HSE06 single point with band energies (16 atoms, 3×3×3 k-mesh, bands at 6 k-points): 43 s on 16 vCPUs (Intel Xeon).", "r²SCAN+rVV10 single point with independent-particle optics (16 atoms, 48 k-points, 171 bands, k·p interpolation between the k-points): 3.1 min on 4 vCPUs (Intel Xeon).", "r²SCAN+rVV10 single point with independent-particle optics (16 atoms, 48 k-points, 1 k-point for the optics, 63 empty bands): 61 s on 4 vCPUs (Intel Xeon).", "Together these used 28 vCPU-minutes."]}}